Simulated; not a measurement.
{"formula": "Sc4Zr3O12", "space_group": "P1", "property": "electric field gradients and quadrupole couplings", "method": {"name": "r²SCAN", "program": "dft", "known_error": "In our tests on 74 crystals, 83 quadrupole couplings of various elements lay typically 10% from the measured ones, and within 25% four times in five, though small ones can be far off."}, "notes": ["The gradients are for atoms at rest. Vzz is the tensor's principal value of largest size. A coupling is the size of eQVzz/h, for the isotope's tabulated quadrupole moment Q (Stone, IAEA, INDC(NDS)-0833, 2021). A site's number counts its element's sites in the structure's order.", "The remaining notes are on the crystal's structure and ground state.", "The gap in r²SCAN is typically 20 to 30% too narrow, by our tests."], "caution": "Some of these results are doubtful; see the notes after them.", "values": {"sites": {"Sc1": {"Vzz_1e21_V_per_m2": 4.12, "asymmetry": 0.37, "Vzz_axis": "at 84° to its shortest bond (to O)", "isotope": "45Sc", "quadrupole_coupling_size_MHz": 21.9, "highest_NQR_line_MHz": 4.64}, "Sc2": {"Vzz_1e21_V_per_m2": 3.29, "asymmetry": 0.94, "Vzz_axis": "at 83° to its shortest bond (to O)", "isotope": "45Sc", "quadrupole_coupling_size_MHz": 17.5, "highest_NQR_line_MHz": 3.39}, "Sc3": {"Vzz_1e21_V_per_m2": 3.67, "asymmetry": 0.44, "Vzz_axis": "at 82° to its shortest bond (to O)", "isotope": "45Sc", "quadrupole_coupling_size_MHz": 19.5, "highest_NQR_line_MHz": 4.1}, "Sc4": {"Vzz_1e21_V_per_m2": 3.17, "asymmetry": 0.58, "Vzz_axis": "at 79° to its shortest bond (to O)", "isotope": "45Sc", "quadrupole_coupling_size_MHz": 16.9, "highest_NQR_line_MHz": 3.49}, "Sc5": {"Vzz_1e21_V_per_m2": 3.29, "asymmetry": 0.41, "Vzz_axis": "at 73° to its shortest bond (to O)", "isotope": "45Sc", "quadrupole_coupling_size_MHz": 17.5, "highest_NQR_line_MHz": 3.69}, "Sc6": {"Vzz_1e21_V_per_m2": 3.46, "asymmetry": 0.66, "Vzz_axis": "at 79° to its shortest bond (to O)", "isotope": "45Sc", "quadrupole_coupling_size_MHz": 18.4, "highest_NQR_line_MHz": 3.76}, "Sc7": {"Vzz_1e21_V_per_m2": 4.24, "asymmetry": 0.63, "Vzz_axis": "at 82° to its shortest bond (to O)", "isotope": "45Sc", "quadrupole_coupling_size_MHz": 22.6, "highest_NQR_line_MHz": 4.63}, "Sc8": {"Vzz_1e21_V_per_m2": 3.26, "asymmetry": 0.5, "Vzz_axis": "at 79° to its shortest bond (to O)", "isotope": "45Sc", "quadrupole_coupling_size_MHz": 17.3, "highest_NQR_line_MHz": 3.61}, "Zr1": {"Vzz_1e21_V_per_m2": 12.8, "asymmetry": 0.11, "isotope": "91Zr", "quadrupole_coupling_size_MHz": 54.5, "highest_NQR_line_MHz": 16.3}, "Zr2": {"Vzz_1e21_V_per_m2": 12.1, "asymmetry": 0.09, "isotope": "91Zr", "quadrupole_coupling_size_MHz": 51.5, "highest_NQR_line_MHz": 15.4}, "Zr3": {"Vzz_1e21_V_per_m2": 8.89, "asymmetry": 0.35, "isotope": "91Zr", "quadrupole_coupling_size_MHz": 37.8, "highest_NQR_line_MHz": 11.1}, "Zr4": {"Vzz_1e21_V_per_m2": 10.2, "asymmetry": 0.28, "isotope": "91Zr", "quadrupole_coupling_size_MHz": 43.3, "highest_NQR_line_MHz": 12.8}, "Zr5": {"Vzz_1e21_V_per_m2": 9.07, "asymmetry": 0.37, "isotope": "91Zr", "quadrupole_coupling_size_MHz": 38.6, "highest_NQR_line_MHz": 11.3}, "Zr6": {"Vzz_1e21_V_per_m2": 10.7, "asymmetry": 0.39, "isotope": "91Zr", "quadrupole_coupling_size_MHz": 45.5, "highest_NQR_line_MHz": 13.3}, "O1": {"Vzz_1e21_V_per_m2": 1.54, "asymmetry": 0.57, "isotope": "17O", "quadrupole_coupling_size_MHz": 0.953, "highest_NQR_line_MHz": 0.27}, "O2": {"Vzz_1e21_V_per_m2": -2.04, "asymmetry": 0.57, "isotope": "17O", "quadrupole_coupling_size_MHz": 1.26, "highest_NQR_line_MHz": 0.359}, "O3": {"Vzz_1e21_V_per_m2": -1.49, "asymmetry": 0.96, "isotope": "17O", "quadrupole_coupling_size_MHz": 0.925, "highest_NQR_line_MHz": 0.246}, "O4": {"Vzz_1e21_V_per_m2": 1.43, "asymmetry": 0.69, "isotope": "17O", "quadrupole_coupling_size_MHz": 0.883, "highest_NQR_line_MHz": 0.246}, "O5": {"Vzz_1e21_V_per_m2": -1.4, "asymmetry": 0.96, "isotope": "17O", "quadrupole_coupling_size_MHz": 0.865, "highest_NQR_line_MHz": 0.23}, "O6": {"Vzz_1e21_V_per_m2": -1.82, "asymmetry": 0.84, "isotope": "17O", "quadrupole_coupling_size_MHz": 1.13, "highest_NQR_line_MHz": 0.306}, "O7": {"Vzz_1e21_V_per_m2": -1.99, "asymmetry": 0.53, "isotope": "17O", "quadrupole_coupling_size_MHz": 1.23, "highest_NQR_line_MHz": 0.353}, "O8": {"Vzz_1e21_V_per_m2": 1.55, "asymmetry": 0.79, "isotope": "17O", "quadrupole_coupling_size_MHz": 0.96, "highest_NQR_line_MHz": 0.263}, "O9": {"Vzz_1e21_V_per_m2": 1.95, "asymmetry": 0.44, "isotope": "17O", "quadrupole_coupling_size_MHz": 1.21, "highest_NQR_line_MHz": 0.35}, "O10": {"Vzz_1e21_V_per_m2": 1.88, "asymmetry": 0.57, "isotope": "17O", "quadrupole_coupling_size_MHz": 1.16, "highest_NQR_line_MHz": 0.33}, "O11": {"Vzz_1e21_V_per_m2": 1.47, "asymmetry": 0.57, "isotope": "17O", "quadrupole_coupling_size_MHz": 0.91, "highest_NQR_line_MHz": 0.259}, "O12": {"Vzz_1e21_V_per_m2": 1.66, "asymmetry": 0.94, "isotope": "17O", "quadrupole_coupling_size_MHz": 1.03, "highest_NQR_line_MHz": 0.275}, "O13": {"Vzz_1e21_V_per_m2": 1.86, "asymmetry": 0.64, "isotope": "17O", "quadrupole_coupling_size_MHz": 1.15, "highest_NQR_line_MHz": 0.323}, "O14": {"Vzz_1e21_V_per_m2": 2.01, "asymmetry": 0.54, "isotope": "17O", "quadrupole_coupling_size_MHz": 1.25, "highest_NQR_line_MHz": 0.355}, "O15": {"Vzz_1e21_V_per_m2": 2.03, "asymmetry": 0.29, "isotope": "17O", "quadrupole_coupling_size_MHz": 1.25, "highest_NQR_line_MHz": 0.37}, "O16": {"Vzz_1e21_V_per_m2": 1.76, "asymmetry": 0.81, "isotope": "17O", "quadrupole_coupling_size_MHz": 1.09, "highest_NQR_line_MHz": 0.298}, "O17": {"Vzz_1e21_V_per_m2": 2.06, "asymmetry": 0.8, "isotope": "17O", "quadrupole_coupling_size_MHz": 1.27, "highest_NQR_line_MHz": 0.348}, "O18": {"Vzz_1e21_V_per_m2": 2.02, "asymmetry": 0.23, "isotope": "17O", "quadrupole_coupling_size_MHz": 1.25, "highest_NQR_line_MHz": 0.372}, "O19": {"Vzz_1e21_V_per_m2": 1.94, "asymmetry": 0.08, "isotope": "17O", "quadrupole_coupling_size_MHz": 1.2, "highest_NQR_line_MHz": 0.361}, "O20": {"Vzz_1e21_V_per_m2": 1.76, "asymmetry": 0.95, "isotope": "17O", "quadrupole_coupling_size_MHz": 1.09, "highest_NQR_line_MHz": 0.29}, "O21": {"Vzz_1e21_V_per_m2": -1.68, "asymmetry": 0.93, "isotope": "17O", "quadrupole_coupling_size_MHz": 1.04, "highest_NQR_line_MHz": 0.279}, "O22": {"Vzz_1e21_V_per_m2": -1.86, "asymmetry": 0.77, "isotope": "17O", "quadrupole_coupling_size_MHz": 1.15, "highest_NQR_line_MHz": 0.316}, "O23": {"Vzz_1e21_V_per_m2": 2.33, "asymmetry": 0.27, "isotope": "17O", "quadrupole_coupling_size_MHz": 1.44, "highest_NQR_line_MHz": 0.426}, "O24": {"Vzz_1e21_V_per_m2": 1.75, "asymmetry": 0.89, "isotope": "17O", "quadrupole_coupling_size_MHz": 1.08, "highest_NQR_line_MHz": 0.291}}}, "structure": {"cell": {"a": 6.148, "b": 6.172, "c": 12.327, "alpha": 99.58, "beta": 99.46, "gamma": 99.53}, "sites": [["Sc", "1a", 0, 0, 0], ["Sc", "1a", -0.0036, 1.0004, 0.4964], ["Sc", "1a", 0.2786, 0.214, 0.3143], ["Sc", "1a", 0.4565, 0.7519, 0.9606], ["Sc", "1a", 0.5304, 0.2878, 0.0876], ["Sc", "1a", 0.5275, 0.2788, 0.5841], ["Sc", "1a", 0.7449, 0.9214, 0.7268], ["Sc", "1a", 0.816, 0.4629, 0.3524], ["Zr", "1a", 0.1322, 0.5998, 0.6533], ["Zr", "1a", 0.1349, 0.6007, 0.1558], ["Zr", "1a", 0.2754, 0.2128, 0.8136], ["Zr", "1a", 0.4465, 0.7428, 0.4632], ["Zr", "1a", 0.7478, 0.9195, 0.2256], ["Zr", "1a", 0.8236, 0.4719, 0.8517], ["O", "1a", 0.0364, 0.6647, 0.9961], ["O", "1a", 0.0547, 0.667, 0.4943], ["O", "1a", 0.0765, 0.9292, 0.2027], ["O", "1a", 0.08, 0.9204, 0.7092], ["O", "1a", 0.1988, 0.286, 0.1084], ["O", "1a", 0.1977, 0.2773, 0.617], ["O", "1a", 0.2158, 0.5406, 0.8192], ["O", "1a", 0.2352, 0.5471, 0.3163], ["O", "1a", 0.3167, 0.0249, 0.4445], ["O", "1a", 0.3166, 0.0271, 0.9418], ["O", "1a", 0.4545, 0.7101, 0.1262], ["O", "1a", 0.4558, 0.7009, 0.6283], ["O", "1a", 0.5606, 0.1808, 0.2462], ["O", "1a", 0.5592, 0.1841, 0.7476], ["O", "1a", 0.559, 0.4283, 0.4488], ["O", "1a", 0.5593, 0.4272, 0.9443], ["O", "1a", 0.707, 0.7851, 0.3674], ["O", "1a", 0.7129, 0.7837, 0.8648], ["O", "1a", 0.7196, 0.0301, 0.0673], ["O", "1a", 0.7156, 0.0203, 0.5669], ["O", "1a", 0.811, 0.5082, 0.6855], ["O", "1a", 0.81, 0.5276, 0.1884], ["O", "1a", 0.9563, 0.1883, 0.8686], ["O", "1a", 0.957, 0.1844, 0.3671]], "relaxed_in": "r²SCAN", "starting_structure": "a calculated one from the Materials Project"}, "ground_state": {"method": "r²SCAN", "program": "dft", "energy_above_hull_meV_per_atom": 20, "magnetic_order": "none"}, "notes_on_the_results": {"notes": ["Where the asymmetry is near 1, Vzz's sign and axis say little."]}, "run_times": {"this_property": ["r²SCAN single point with electric field gradients (38 atoms, 100 k-points): 33 s on 16 vCPUs (AMD EPYC)."]}}